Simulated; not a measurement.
{"molecule": "AlCl(NHtBu)", "what": "The cross section and rate for the ionisation of (tert-butylamido)chloroaluminium by electrons, with its polarisability, in the gas", "formula": "C4H10AlClN", "ligands": {"NHtBu": "tert-butylamido"}, "about": "Each species is calculated as one molecule in vacuum, in its lowest form found. Molecules are chosen to fill series, and some have never been made.", "series": ["The ions of MCl(NHtBu), in the gas", "The ions of Al(NHtBu)X, in the gas", "The ions of AlClX, in the gas"], "method": {"structure": "The lowest form found of the neutral, a doublet, from starts that the learned potential OrbMol-v2 proposed. It was relaxed in ωB97X-D3(BJ), in PySCF.", "cross_section": "The binary-encounter-Bethe (BEB) model of Kim and Rudd (Phys. Rev. A 50, 3954), a formula with no fitted constant, on the binding and kinetic energies of Hartree–Fock orbitals from PySCF 2.15.1. Those are in def2-TZVP. The level with the largest share (96%) of the orbital that ωB97X-D3(BJ)'s ion lacks is moved to ωB97M-V's vertical ionisation energy, as is any that lies above that, and the others keep Hartree–Fock's energies, which are often too deep. The rates depend strongly on those levels, so they're rougher than the peak. It's the total over all the ions that a collision gives, but leaves out excitation followed by autoionisation. Orbitals of like energies are listed together. Atoms beyond Ne have that basis uncontracted, and SBKJC core potentials, after Huo and Kim (Chem. Phys. Lett. 319, 576). Ionisation from those cores is left out.", "on_G₀W₀'s_levels": "The same sum, on ωB97X-D3(BJ)'s orbitals in that basis, with their binding energies from PySCF's G₀W₀ (density-fitted, by analytic continuation), and with no level moved. Each estimates a band of the photoelectron spectrum, without spin–orbit coupling, though beyond about 20 eV a real band often breaks up into satellites. Levels that DFT puts deeper than 40 eV only keep DFT's energies, and are marked so. A level's make-up is Löwdin's, in the free atoms' orbitals. Each spin has levels of its own, which only roughly stand for the ion's multiplets.", "dipole_and_polarisability": "ωB97M-V without its VV10 term, in PySCF, with all electrons in x2c-TZVPPall and diffuse functions. The polarisability is the electronic part alone, from the dipole in small static fields."}, "checks_against_measurements": ["On 13 measured peak cross sections of main-group molecules (etchants, CO2 and halides of Si, Ga, Ge and Sn), BEB on Hartree–Fock's levels is off by a mean of 1.54 Å² (20.6%), and it misses the limits that were set beforehand (20% in values, 50% in their differences, and 85% of those with the right sign). Its mean signed error is -9.8%, and its largest is 3.71 Å². Its differences between related molecules are 38% off, and 10 of the 11 that are clearly not zero have the right sign. On those 13, BEB on G₀W₀'s levels is off by 22.7%, and misses the limits too. On 7 more (alcohols, oxides of nitrogen and C2H2), which are too few to judge, the two are off by 12.5% and 20.6%, or 16.1% and 19.5% with a rough value for SiMe4.", "The rates, and the cross sections away from the peak, aren't checked.", "On 240 measured photoelectron bands up to 20 eV, of 50 small closed-shell molecules with no metal (matched in order), G₀W₀ is off by a mean of 0.24 eV (1.6%) and at most 1.0 eV, which passes the limit of 3% that was set beforehand. On 58 measured first bands of closed shells, many with heavy atoms, G₀W₀ is off by a mean of 0.15 eV (1.3%) and at most 0.5 eV, which passes the limit of 3% that was set beforehand. Radicals' aren't checked.", "On 16 measured polarisabilities (of hydrides, halides, three metallocenes and OsO4), ωB97M-V is off by a mean of 0.31 Å³ (3.6%), which passes the limit of 6% that was set beforehand, as do its trends. It had no case like this one, so this counts as unchecked."], "vertical_ionisation_energy_eV": {"ωB97M-V": 7.8, "PBE0-D3(BJ)": 7.98, "r²SCAN-D4": 7.99, "B2GP-PLYP-D3(BJ)": 7.9, "CCSD(T)": 7.92}, "Hartree–Fock_orbitals_[binding_eV,kinetic_eV,electrons]": [[8.7, 15.0, 1, "moved to the ionisation energy"], [10.2, 40.0, 2], [12.3, 22.7, 4], [12.7, 35.3, 2], [13.3, 32.4, 3], [13.6, 32.7, 1], [14.2, 28.9, 3], [14.4, 31.5, 1], [14.5, 26.8, 1], [14.7, 23.6, 1], [14.9, 26.9, 2], [15.7, 26.4, 2], [16.7, 26.4, 2], [17.1, 28.0, 2], [17.7, 29.7, 2], [20.6, 37.0, 2], [25.5, 34.6, 4], [27.9, 41.1, 2], [28.9, 14.7, 2], [32.1, 43.0, 2], [305.7, 435.9, 8], [422.6, 601.9, 2]], "BEB_cross_section_Å²": {"8 eV": 0.0359, "10 eV": 0.408, "12 eV": 0.939, "15 eV": 2.64, "20 eV": 6.86, "30 eV": 12.8, "50 eV": 17.7, "70 eV": 18.6, "100 eV": 17.9, "200 eV": 14.0, "500 eV": 8.12, "1000 eV": 4.89}, "its_peak": {"eV": 72, "Å²": 18.6}, "BEB_rate_coefficient_for_Maxwellian_electrons_m³_per_s": {"kT = 2 eV": {"value": 6.1e-16, "with_the_methods'_highest_and_lowest_ionisation_energies": [5.6e-16, 6.1e-16]}, "kT = 3 eV": {"value": 4.2e-15, "with_the_methods'_highest_and_lowest_ionisation_energies": [4e-15, 4.2e-15]}, "kT = 5 eV": {"value": 2.5e-14, "with_the_methods'_highest_and_lowest_ionisation_energies": [2.5e-14, 2.5e-14]}, "kT = 10 eV": {"value": 1.3e-13, "with_the_methods'_highest_and_lowest_ionisation_energies": [1.3e-13, 1.3e-13]}}, "on_G₀W₀'s_levels": {"G₀W₀_levels_[binding_eV,kinetic_eV,electrons,make-up]": [[8.3, 16.2, 1, "42% Al 3s, 32% Al 3p"], [9.2, 40.7, 2, "72% N 2p"], [11.7, 23.1, 3, "90% Cl 3p"], [11.8, 22.0, 1, "90% Cl 3p"], [11.8, 35.9, 2, "60% C 2p"], [12.4, 33.2, 3, "53% C 2p, 23% H 1s"], [12.7, 33.1, 1, "32% C 2p, 24% Cl 3p"], [13.4, 29.1, 2, "57% C 2p, 42% H 1s"], [13.5, 33.1, 2, "44% C 2p, 34% H 1s"], [13.8, 24.4, 2, "42% Cl 3p, 25% C 2p"], [14.1, 27.4, 2, "59% C 2p, 34% H 1s"], [14.7, 26.3, 2, "47% C 2p, 26% H 1s"], [15.6, 27.4, 3, "60% C 2p, 23% H 1s"], [15.9, 28.5, 1, "49% C 2p, 20% N 2p"], [16.3, 30.0, 2, "43% C 2p, 26% N 2p"], [18.6, 38.0, 2, "26% H 1s, 24% C 2p"], [22.6, 35.4, 4, "47% C 2s, 32% H 1s"], [24.2, 42.3, 2, "32% C 2s, 24% N 2s"], [24.5, 14.7, 2, "83% Cl 3s"], [27.4, 43.3, 2, "34% C 2s, 34% N 2s"], [279.8, 435.5, 8, "99% C 1s", "DFT's"], [391.5, 601.4, 2, "100% N 1s", "DFT's"]], "BEB_cross_section_Å²": {"10 eV": 0.368, "12 eV": 1.01, "15 eV": 3.36, "20 eV": 8.22, "30 eV": 14.9, "50 eV": 19.9, "70 eV": 20.8, "100 eV": 19.9, "200 eV": 15.4, "500 eV": 8.86, "1000 eV": 5.32}, "its_peak": {"eV": 69, "Å²": 20.8}, "BEB_rate_coefficient_for_Maxwellian_electrons_m³_per_s": {"kT = 2 eV": 6.5e-16, "kT = 3 eV": 4.8e-15, "kT = 5 eV": 3e-14, "kT = 10 eV": 1.5e-13}, "agreement": "Its first level, at 8.29 eV, is 6% above ωB97M-V's vertical ionisation energy. Its peak is 12% above that on Hartree–Fock's levels, and its rate at kT = 3 eV is 15% above theirs."}, "in_ωB97M-V": {"dipole_moment_D": 2.83, "mean_polarisability_Å³": 15.9}, "atoms_in_ωB97X-D3(BJ)_Å": "Al 0.000 0.000 0.000; Cl 1.156 0.102 -1.775; C -0.393 2.827 2.747; C 0.037 1.357 2.625; C -1.168 0.446 2.875; C 1.137 1.050 3.652; N 0.544 1.104 1.273; H -1.188 3.056 2.021; H 0.458 3.496 2.543; H -0.766 3.052 3.760; H -1.579 0.605 3.883; H -0.882 -0.616 2.790; H -1.972 0.649 2.147; H 0.790 1.244 4.680; H 2.023 1.679 3.469; H 1.448 -0.004 3.579; H 1.349 1.683 1.060", "run_times": ["ωB97X-D3(BJ) relaxations of a neutral species, with its vibrations, and its single points in four functionals and with spin–orbit coupling, and its ions at that structure, its Hartree–Fock orbitals and its dipole in small fields, in PySCF (17 atoms): 1,087 s on 8 vCPUs (AMD EPYC).", "ωB97X-D3(BJ) single points of a neutral and its cation, with the neutral's Hartree–Fock orbitals and G0W0 levels, in PySCF (17 atoms): 235 s on 8 vCPUs (AMD EPYC)."]}